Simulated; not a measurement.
{"formula": "PmTb4N5", "space_group": "I4/m", "property": "refractive index and optical absorption", "method": {"name": "r²SCAN by independent particles, moved to HSE06's gap, without excitons, local fields, phonons or spin–orbit coupling", "program": "our DFT code", "known_error": "We have no test with 4f electrons held in the core, and in our tests on 54 other crystals with direct gaps over 1.2 eV, it missed the refractive index measured below the gap by 3% on average."}, "notes": ["The onsets share the error of HSE06's gap. In our tests on six semiconductors with 4f electrons in the core, HSE06's gap was narrower than the measured one, mostly an edge of absorption, by 0.35 eV on average and by up to 0.6.", "Coordinates of k are in the reciprocal axes of the conventional cell.", "The remaining notes are on the crystal's structure and ground state.", "Pm and Tb are calculated as trivalent, with their 4f electrons held in the core, so those moments and levels are left out. Their PAW files are pslibrary's, regenerated with an added f projector that was set by agreement with VASP."], "caution": "Some of these results are doubtful; see the notes after them.", "structure": {"cell": {"a": 7.845, "c": 4.965}, "sites": [["Pm", "2a", 0, 0, 0], ["Tb", "8h", 0.1989, 0.4004, 0], ["N", "2b", 0, 0, 0.5], ["N", "8h", 0.1018, 0.6952, 0]], "relaxed_in": "r²SCAN", "starting_structure": "a calculated one from the Alexandria database"}, "values": {"refractive_index_at_long_wavelengths": 3.27, "electronic_permittivity": 10.7, "refractive_index_at_589_nm": 2.84, "refractive_index_at_589_nm_by_polarisation": {"across c": 2.84, "along c": 2.83}, "birefringence_at_long_wavelengths": 0.007, "birefringence_at_589_nm": 0.011, "abbe_number": null, "onset_of_direct_absorption_at_1_per_μm_eV": 1.04, "onset_above_band_gap_eV": 0.28, "onset_of_direct_absorption_at_10_per_μm_eV": 1.13, "direct_absorption_at_589_nm_per_μm": 22, "efficiency_of_an_ideal_solar_cell_0.5_μm_thick_by_direct_absorption_percent": 20.1}, "ground_state": {"method": "r²SCAN", "program": "our DFT code", "energy_above_hull_meV_per_atom": 10, "magnetic_order_without_4f_moments": "none"}, "notes_on_the_results": {"notes": ["Every transition is moved up by 0.53 eV, which makes the least direct gap 1.04 eV, as in HSE06. The band gap in HSE06 is 0.76 eV, and without phonons nothing is absorbed between the two.", "The transition across r²SCAN's least direct gap, at the zone-boundary point k = (0.5, 0.5, 0), is allowed: its Kane energy 2|p|²/m is 1.35 eV, as a mean over polarisations (2.0 across c and 0.00 along c). Another strong transition lies only 0.05 eV higher, and isn't counted.", "Up to 8 eV, the mean ε₂, smoothed by 0.1 eV, has a peak of 7.5 at 1.3 eV.", "Light of 589 nm lies above the direct gap, so the index there is the real part of a complex one, which we haven't tested and which can change fast with the wavelength. The mean index doesn't rise from 656 nm to 486, where it is 2.95 and 2.69, so it has no Abbe number.", "Sunlight (AM1.5G) offers 57.2 mA/cm² above the band gap of 0.76 eV, of which a film 500 nm thick on a mirror, with no reflection at its front, absorbs 46.2 by direct transitions. With only the radiative loss of a perfect absorber with that gap, a film's efficiency would be 20.1%. That is as uncertain as the absorption near the edge.", "The shift exceeds the gap that it corrects, so the strength of the absorption near the edge is uncertain. The 4f electrons of Pm and Tb are held in the core, so every transition from or to them is missing, and the real crystal can absorb light below these onsets.", "The remaining notes are on the crystal's structure and ground state.", "In r²SCAN, a gap as narrow as this crystal's is often half the real one, or less."]}, "run_times": {"this_property": ["Our DFT code, HSE06 single point with band energies (10 atoms, 6×6×6 k-mesh, bands at 2 k-points): 3.8 min on 16 vCPUs (Intel Xeon).", "Our DFT code, r²SCAN single point with independent-particle optics (10 atoms, 256 k-points, 128-point k-mesh for the optics, 98 bands, k·p interpolation between the k-points): 99 s on 4 vCPUs (Intel Xeon).", "Our DFT code, r²SCAN single point with independent-particle optics (10 atoms, 256 k-points, 1 k-point for the optics, 39 empty bands): 21 s on 4 vCPUs (Intel Xeon).", "Together these used 69 vCPU-minutes."]}}